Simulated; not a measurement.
{"formula": "NbAu2Zn", "space_group": "P4/mmm", "property": "orbital make-up of the electronic states", "method": {"name": "r²SCAN, with Löwdin's projections of the states", "program": "our DFT code", "known_error": "In our tests on 61 crystals, our DFT code and VASP agreed within 0.05 eV on a centre and 1 point on a share nine times in ten, but another choice of orbitals often changes a share by 10 to 60% of itself, and typically moves a centre by 0.1 eV, or by 0.3 for an early metal's d and 0.7 for a metal's p."}, "notes": ["Our DFT code projects the states on free atoms' orbitals, made orthogonal by Löwdin's method, and our own script averages over energy, so counts and shares are approximate.", "A shell's centre is the mean energy of the middle 80% of its filled states, over all its element's atoms, and its marks are the means around their 10% and 90% points. Its count includes its share of the bonds, so a formally empty shell has one too.", "In our tests against measurement (in arXiv:1505.05245 and arXiv:2007.11150), r²SCAN put the d states of Zn and Cd 1.6 to 3.2 eV too high.", "Energies are from the Fermi level, and states are counted down to −12 eV, or −17 for Nb 4d and Zn 3d. A shell may have gaps between its marks, so its centre is a mean and needn't be a level. Weight in a distant band can pull a mark far out, and the centre too.", "Densities of states are of both spins, and are converged to about 5%, except beside narrow peaks and in dips. Those at the Fermi level are averaged over about 0.1 eV, so beside a steep edge they take in its tail.", "The rest of the states lies in shells that aren't named, such as most elements' outer s, or in no orbital, as between the atoms. Most metals' empty p shells aren't projected on, so their neighbours' counts and shares take in part of that weight.", "These states are calculated without spin–orbit coupling, which would split Au 5d."], "structure": {"cell": {"a": 2.942, "c": 7.629}, "sites": [["Nb", "1a", 0, 0, 0], ["Au", "2h", 0.5, 0.5, 0.2653], ["Zn", "1b", 0, 0, 0.5]], "relaxed_in": "r²SCAN", "starting_structure": "a calculated one from the Alexandria database"}, "values": {"filled_shells": {"Nb 4d": {"electrons_per_atom": 4.4, "centre_eV": -2.26, "lower_mark_eV": -5.9, "upper_mark_eV": -0.3}, "Au 5d": {"electrons_per_atom": 9.6, "centre_eV": -5.19, "lower_mark_eV": -6.8, "upper_mark_eV": -3.4}, "Zn 3d": {"electrons_per_atom": 10.0, "centre_eV": -7.8, "lower_mark_eV": -8.2, "upper_mark_eV": -6.6}}, "states_at_the_fermi_level_per_eV_per_atom": 0.63, "mean_states_per_eV_per_atom_in_ranges_from_the_fermi_level": {"−1.5 to 0 eV": 0.58, "−0.3 to 0 eV": 0.63, "0 to 0.3 eV": 0.59, "0 to 1.5 eV": 0.44}, "shares_at_the_fermi_level_percent": {"Nb 4d": 60, "Au 5d": 12, "the rest": 27}, "states_at_the_fermi_level_per_eV_per_atom_of_its_element": {"Nb 4d": 1.5, "Au 5d": 0.16, "Zn 3d": 0.007}}, "ground_state": {"method": "r²SCAN", "program": "our DFT code", "energy_above_hull_meV_per_atom": 15, "magnetic_order": "none"}, "notes_on_the_results": {"notes": ["Within 1.5 eV of the Fermi level the density of states, per eV and atom and averaged over about 0.1 eV, is highest (0.70) at −1.35 eV. It stays above half of that from −2.33 to +0.53 eV, which reaches beyond those 1.5 eV. Within 1.5 eV of the Fermi level it is lowest (0.35) at +1.45 eV."]}, "run_times": {"this_property": ["Our DFT code, r²SCAN single point with density of states (4 atoms, 720 k-points, 4,356-point k-mesh for the density of states): 21 s on 4 vCPUs (AMD EPYC)."]}}